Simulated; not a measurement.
{"formula": "C14H11LiO4", "space_group": "P-1", "property": "point defect", "of": {"defect": "H vacancy", "site": ["H", "2i", 0.0278, 0.444, 0.9216]}, "method": {"name": "r²SCAN+rVV10 supercell at one k-point, searched from several starting structures in PBEsol, corrected for its size, and set against HSE06's band edges", "program": "VASP 6.6.1, with our DFT code for the band edges and the permittivity, and pydefect 0.10.1 for the correction"}, "notes": ["The remaining notes are on the crystal's structure and ground state.", "The gap in r²SCAN+rVV10 is typically 20 to 30% too narrow, by our tests."], "caution": "Some of these results are doubtful; see the notes after them.", "values": {"host_band_gap_eV": 4.44, "stable_charges": [1, 0, -1], "transition_levels": [{"charges": "+1/0", "above_valence_band_eV": 0.08, "below_conduction_band_eV": 4.36}, {"charges": "0/-1", "above_valence_band_eV": 4.23, "below_conduction_band_eV": 0.21}], "formation_energy_with_fermi_level_at_valence_band_top_eV": {"+1": 2.27, "0": 2.36, "-1": 6.59}, "formation_energy_with_fermi_level_in_mid_gap_eV": 2.36, "growth_for_these_energies": {"chemical_potentials_from_elements_at_0_K_eV": {"H": -0.32}, "in_equilibrium_with": ["the phases into which the crystal would decompose, in its place", "elemental C", "solid CH₄ from the Materials Project"]}, "unpaired_electrons": {"+1": 0, "0": 1, "-1": 0}, "capture_of_a_carrier": {"charge_before": -1, "captures": "hole", "zero_phonon_line_eV": 4.23, "relaxation_energy_eV": 0.56, "mean_phonon_energy_meV": 122, "huang_rhys_factor": null, "classical_barrier_to_nonradiative_capture_eV": 6.0, "emission_peak_if_radiative_eV": 3.67, "emission_width_at_300_K_eV": 0.62}}, "structure": {"cell": {"a": 5.359, "b": 8.265, "c": 13.14, "alpha": 95.68, "beta": 94.6, "gamma": 95.04}, "sites": [["Li", "2i", 0.2034, 0.0586, 0.0614], ["H", "2i", 0.0467, 0.1635, 0.6307], ["H", "2i", 0.0278, 0.444, 0.9216], ["H", "2i", 0.079, 0.2206, 0.2246], ["H", "2i", 0.1387, 0.3697, 0.3989], ["H", "2i", 0.1622, 0.7743, 0.2094], ["H", "2i", 0.185, 0.6673, 0.4798], ["H", "2i", 0.3712, -0.0054, 0.2929], ["H", "2i", 0.3631, 0.4583, 0.2624], ["H", "2i", 0.4161, 0.7665, 0.0404], ["H", "2i", 0.444, 0.3235, 0.6035], ["H", "2i", 0.4291, 0.1423, 0.4672], ["C", "2i", 0.0118, 0.2948, 0.7778], ["C", "2i", 0.0292, 0.7131, 0.6241], ["C", "2i", 0.0615, 0.7977, 0.7218], ["C", "2i", 0.1288, 0.2608, 0.6884], ["C", "2i", 0.1194, 0.4173, 0.8523], ["C", "2i", 0.2119, 0.7338, 0.5559], ["C", "2i", 0.278, 0.9035, 0.7519], ["C", "2i", 0.3164, 0.9948, 0.857], ["C", "2i", 0.3533, 0.3498, 0.6732], ["C", "2i", 0.3451, 0.5057, 0.8374], ["C", "2i", 0.4277, 0.8398, 0.5855], ["C", "2i", 0.4618, 0.4717, 0.7476], ["C", "2i", 0.461, 0.9234, 0.6832], ["C", "2i", 0.4616, 0.6394, 0.9138], ["O", "2i", 0.1379, 0.9928, 0.9135], ["O", "2i", 0.3388, 0.6643, 0.9958], ["O", "2i", 0.344, 0.2774, 0.0992], ["O", "2i", 0.4673, 0.931, 0.115]], "relaxed_in": "r²SCAN+rVV10", "starting_structure": "a measured one from the Crystallography Open Database"}, "ground_state": {"method": "r²SCAN+rVV10", "program": "our DFT code", "energy_above_hull_meV_per_atom": 153, "magnetic_order": "none"}, "notes_on_the_results": {"notes": ["Charges from +3 to −1 were calculated, in a supercell of 120 atoms whose images lie 9.4 Å apart. There, at one mean-value k-point, away from Γ, VASP relaxed ten defect structures with PBEsol, and then, with r²SCAN+rVV10, the best at each charge that the defect held. A relaxation stops, often at its first step in the second functional, once it is predicted to gain under 4 meV more in the first or 8 meV in the second, and that gain is counted. One that runs out of steps may have up to 50 meV left. The size correction (after Kumagai and Oba) uses a static permittivity of 2.6 to 4.2 by axis. Of two sites it is on the one that is lowest at a charge of +1, by 0.62 eV in PBEsol. Its other charges were started only there, and on another site its levels may differ. Of the eleven sites that H has, only three were calculated.", "Aligned by the mean electrostatic potential, HSE06's valence-band top lies 0.35 eV below r²SCAN+rVV10's, and its conduction-band bottom 0.40 eV above r²SCAN+rVV10's, whose gap is 3.68 eV with the supercell's settings. Unless it is said below, a deep level stays put while those edges move, so its depth changes by that edge's shift.", "At a charge of +1, its nearest C (at first 1.08 Å away) moves by under 0.05 Å on average. At a charge of 0, with one unpaired electron and 72% of the atoms' spin on one C, its nearest C (at first 1.08 Å away) moves about 0.05 Å inwards. At a charge of −1, its nearest C (at first 1.08 Å away) moves by under 0.05 Å on average.", "By these energies the crystal can't form from H₂ and O₂ at 1000 K and 1 bar (−0.71 eV for H and −1.10 eV for O), so, of the growths that its competing phases allow, the one that needs the least of those gases is taken, whether or not it is the best. These energies put the crystal 153 meV per atom above its competing phases of other formulas, so it is taken as level with them, which narrows the chemical potentials' range or fixes them.", "At a charge of −1 the defect can capture a hole from the valence-band top, which frees 4.23 eV. The atoms then move, by 2.6 amu^½ Å in mass-weighted distance, and give 0.56 eV to phonons, so the emission peaks at 3.67 eV. Of that relaxation, 0.12 eV is the correction for the cell's size, mostly for the ions' polarisation beyond it. The motion and its forces are only those within the cell. By the forces that set off that motion, the phonons' mean energy is 122 meV, and so the Huang–Rhys factor is 4.6. That makes the band 0.62 eV wide at half its height in the cold, and 0.62 eV at 300 K. The two states' parabolas cross 6.0 eV up, which is the classical barrier to capture without light. Any error in HSE06's gap passes into these energies. Stiff modes rule the phonons' mean energy, and far softer ones the atoms' motion, so that Huang–Rhys factor can't be trusted. The hole is taken from its band's edge, though by this method it first traps itself in this crystal, by perhaps 0.23 eV, which would lower the zero-phonon line by as much. In our tests in GaN, this method's emission peaks were 0.15 to 0.9 eV too low.", "It didn't settle on every site, so a lower one may have been missed.", "No growth is in equilibrium with so unstable a crystal. Its own atoms' chemical potentials are on average 0.15 eV higher than those that are used, and one element's may be many times that, which would shift the formation energies, but not the levels.", "The level (+1/0) lies inside r²SCAN's own valence band, and would leave the gap if it moved with that edge to HSE06's. The level (0/−1) lies inside r²SCAN's own conduction band, and would leave the gap if it moved with that edge to HSE06's. The level (+1/0) lies so near the valence-band top that the charge +1 may not be stable. By this method, the last hole at a charge of +1 is bound hardly more deeply, if at all, than one that traps itself in the perfect crystal, which gains perhaps 0.23 eV with its self-interaction avoided. So it may belong or pass to the host, and that charge may not be stable. By this method, the last electron at a charge of −1 is bound hardly more deeply, if at all, than one that traps itself in the perfect crystal, which gains 0.46 eV with its self-interaction avoided. So it may belong or pass to the host, and that charge may not be stable. HSE06 often makes so wide a gap too narrow, by a few tenths of an eV or, in the widest, by over 2 eV, so levels may lie further from one edge or both than is given, and one just inside the true gap may be missed. The edges' error also passes into the formation energies of charged states, and of those with a shallow or localised carrier.", "The remaining notes are on the crystal's structure and ground state.", "Its volume ends 5% smaller than in the measured structure from which it began. The calculation leaves out thermal and zero-point expansion."], "on_the_method": {"known_error": "This sort of defect wasn't checked systematically, but donors' levels deeper than 0.1 eV were 0.4 eV from measured ones on average, and anion vacancies' 0.6 eV; formation energies were 0.5 eV off for Schottky and Frenkel pairs, nearly all in halides, and a like calculation of neutral oxygen vacancies was 0.8 eV off."}}, "run_times": {"this_property": ["Our DFT code, r²SCAN single point, 2 runs (60 atoms): 10 s (18 k-points) and 20 s (80 k-points) on 16 vCPUs (AMD EPYC).", "Our DFT code, r²SCAN single point with band energies, 3 runs (60 atoms, 18 k-points): from 10 s (bands at 15 k-points) to 23 s (bands at 88 k-points) on 16 vCPUs (AMD EPYC), summing to 52 s.", "Our DFT code, HSE06 single point with band energies (60 atoms, 12 k-points, bands at 2 k-points): 2.4 min on 16 vCPUs (AMD EPYC).", "Our DFT code, r²SCAN single point with band energies (60 atoms, 36 k-points, bands at 4 k-points): 9 s on 16 vCPUs (AMD EPYC).", "Our DFT code, r²SCAN DFPT Γ-point phonons, permittivity and Born charges with their ground state (60 atoms, 18 k-points, further k-points of its own for the field's response): 89 s on 16 vCPUs (AMD EPYC).", "pydefect, finite-size charge corrections, 9 runs: 2 to 4 s each on 4 vCPUs, summing to 22 s.", "Its runs, timed or not, include those on the perfect crystal, and any on an element, but not those behind its hull of competing phases."]}}